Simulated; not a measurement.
{"material": "amorphous SiO₂/largely crystalline HfO₂ with an oxide layer of 50% Ga and 50% Mo", "family": "dipole layers between amorphous silica and largely crystalline hafnia", "design": {"dopant": "Ga", "codopant": "Mo", "share": 50}, "added_cations_1e14_per_cm2": {"Ga": 3.63, "Mo": 3.63}, "method": "Learned potentials made this structure. NEP89 quenched the two films, and PET-MAD relaxed them, and then, with every mass set to 25 u, melted the middle of the stack at 5000 K, held it at 3200 K for 4.5 ps, cooled it to 1400 K in 9 ps and then to 100 K, and relaxed it. r²SCAN at 500 eV (PAW, Γ point, dipole correction) then relaxed it for up to 12 steps, towards 0.12 eV/Å. Atoms tagged 0 stayed where the potentials put them, and those tagged 2 moved as one body. The undoped stacks' and crystalline oxides' values were calculated beforehand in the DFT code, with the same PAW files. A threshold shift is the vacuum step of a blank, which is the same stack with a layer of HfO₂, less this stack's.", "check_against_measurements": "This method missed its check: for six elements, differences between mean shifts were 0.32 V off, where 0.25 was allowed and predicting no change gives 0.44. That supports a large change's direction, and not its size. The other quantities are unchecked. No measured shift was compared for Ga. No measured shift was compared for Mo.", "limits": "There is no silicon channel, gate metal or fixed charge, and the layer was put at the interface by hand. The potentials have no explicit long-range electrostatics. PET-MAD's energies favour large dipoles more than r²SCAN's do, so it probably exaggerates differences between layers. The slab's free faces can set its gap. The melt's height is fixed by an assumed volume for each oxide, which the added thickness mostly repeats.", "note": "This is one small glass. Its step scatters from glass to glass by 0.6 to 1.2 V, depending on the layer, so only the mean of many is a prediction. A state's shares are as the DFT code divides it among the atoms, and another division would give other shares.", "zero_of_the_shifts": "The blank only adds HfO₂ to HfO₂, which should shift nothing, yet its vacuum step lies 0.26 ± 0.05 V from that of the stack with no layer, for an unknown cause. So the zero of these shifts is unsure by about that much, and those from the blank were mostly more negative than the measured ones.", "threshold_shift_of_all_cells_V": {"mean": -0.004, "standard_error": 0.075, "cells": 128, "mean_from_the_stack_with_no_layer": 0.261}, "r2SCAN": {"vacuum_step_hafnia_less_silica_eV": -0.483, "slab_gap_eV": 2.28, "highest_filled_state_shares": {"O": 0.96, "Si": 0.0, "Hf": 0.04, "Mo": 0.0, "Ga": 0.0}, "lowest_empty_state_shares": {"O": 0.41, "Si": 0.01, "Hf": 0.01, "Mo": 0.56, "Ga": 0.0}, "threshold_shift_V": -1.193, "largest_force_left_eV_per_angstrom": 0.114, "dopants": {"Ga": {"effective_coordination_number": 3.44, "oxygen_bond_angstrom": 1.816, "share_of_its_oxygens_on_Si": 0.46, "share_of_its_oxygens_on_Hf": 0.23}, "Mo": {"effective_coordination_number": 4.03, "oxygen_bond_angstrom": 1.779, "share_of_its_oxygens_on_Si": 0.12, "share_of_its_oxygens_on_Hf": 0.53}}, "Si_O_Si_bridges": 44, "oxygens_on_one_Si": 8, "O_O_bonds": 0}, "structure_from_the_learned_potentials": {"cell_angstrom": [10.5, 10.5, 30.0], "elements": "O O O O Si O O Si Si Si O O Si O O O O Si Si O O O O O Si Si O Si O O O O O Si Si Si O Si Si Si Si O O O O O O Si O O O O O O O O O O Si Si Si O O Si O O Si O O O Si O O O Hf O O Hf O O O Hf O O Hf O Hf Hf O O O O Hf Hf Hf O O O Hf Hf O O O O O O O Hf Hf Hf Hf O O Hf Hf O O O O Hf O O Hf Hf O Hf O Hf O O O Hf O O O O O O Hf O O O O O Mo Mo O Ga O Mo O O O O Ga O Ga O O O O O O Ga O O Mo O O O", "tags": "01001011111001110110111010011010100000000111001001101010000100000110111021211212122221222112111221122222221111111222111112112112121212122222121111111111111111111111111111", "positions_angstrom": [[6.782, 2.084, 7.611], [9.806, 8.198, 10.682], [2.41, 1.189, 8.408], [6.141, 0.869, 5.371], [1.565, 5.962, 12.266], [6.708, 7.78, 6.64], [5.556, 7.425, 12.376], [10.394, 2.002, 11.055], [10.25, 4.979, 9.904], [6.922, 8.258, 12.132], [2.973, 2.735, 14.107], [4.824, 8.987, 5.492], [7.979, 6.825, 7.058], [4.699, 2.1, 12.224], [4.729, 5.893, 10.266], [1.022, 5.522, 10.802], [10.348, 5.186, 8.293], [2.348, 0.463, 9.829], [8.589, 7.373, 9.957], [9.706, 1.882, 8.014], [1.317, 1.297, 10.745], [6.653, 9.728, 12.68], [8.906, 5.812, 10.337], [5.014, 4.557, 7.808], [4.698, 1.983, 10.587], [10.426, 5.354, 6.678], [1.465, 5.712, 6.226], [2.07, 3.932, 14.697], [2.055, 9.398, 9.508], [2.702, 5.34, 8.504], [10.139, 3.435, 10.344], [10.083, 3.88, 6.121], [10.352, 2.142, 12.662], [9.359, 0.531, 8.848], [7.016, 2.098, 5.998], [4.957, 0.007, 6.1], [5.346, 5.989, 5.55], [6.513, 0.741, 8.468], [1.21, 9.049, 8.132], [5.143, 7.518, 6.159], [9.977, 2.309, 6.467], [7.219, 8.004, 10.548], [8.371, 7.758, 12.834], [1.399, 4.75, 13.385], [9.336, 6.486, 6.182], [7.905, 10.429, 8.487], [3.78, 0.646, 10.471], [2.366, 6.455, 7.377], [0.948, 1.643, 6.132], [0.429, 1.018, 15.066], [6.067, 1.403, 9.904], [7.331, 5.355, 7.247], [7.232, 6.346, 15.145], [8.602, 1.874, 5.658], [4.136, 3.387, 9.919], [1.222, 7.476, 7.922], [6.362, 3.542, 5.598], [3.753, 7.246, 7.023], [2.174, 0.802, 6.812], [4.731, 6.102, 11.912], [5.979, 4.816, 6.528], [10.334, 9.829, 8.407], [5.356, 10.391, 7.697], [4.13, 4.898, 9.125], [1.809, 9.721, 6.784], [3.137, 6.316, 12.27], [3.866, 1.525, 13.499], [3.577, 0.885, 5.992], [9.336, 0.95, 10.409], [5.461, 4.938, 12.754], [9.877, 8.139, 12.303], [8.545, 7.534, 8.378], [7.626, 5.571, 22.802], [7.544, 4.478, 19.238], [2.374, 6.69, 23.099], [2.361, 1.625, 20.935], [0.573, 3.476, 15.268], [9.376, 1.439, 23.1], [4.166, 1.37, 19.101], [7.624, 8.098, 22.61], [9.965, 0.323, 17.327], [4.124, 4.107, 24.199], [4.116, 2.85, 22.616], [5.875, 8.063, 24.562], [2.374, 1.442, 23.1], [0.675, 9.495, 19.136], [5.876, 6.689, 23.094], [4.124, 9.356, 24.197], [2.377, 5.256, 24.629], [4.351, 3.982, 18.719], [9.511, 7.915, 16.062], [0.622, 8.097, 22.613], [7.494, 8.285, 20.497], [0.176, 2.254, 17.142], [0.471, 7.972, 20.461], [5.878, 5.255, 24.622], [0.623, 2.848, 22.618], [7.788, 1.567, 19.078], [4.159, 7.95, 20.512], [5.876, 1.439, 23.099], [9.376, 2.812, 24.57], [2.372, 8.064, 24.568], [5.875, 0.003, 24.625], [2.376, 0.005, 24.626], [4.124, 0.324, 22.806], [7.624, 2.847, 22.614], [5.915, 2.037, 20.859], [9.264, 5.398, 19.189], [7.781, 2.978, 20.506], [0.689, 3.091, 20.503], [3.947, 2.944, 20.41], [4.999, 9.712, 17.767], [0.568, 7.148, 12.786], [0.625, 9.352, 24.197], [7.626, 9.352, 24.195], [9.376, 0.002, 24.627], [7.704, 9.557, 18.882], [5.794, 9.477, 20.54], [5.975, 6.937, 20.976], [6.015, 0.415, 19.08], [0.587, 1.572, 19.112], [7.626, 0.322, 22.808], [2.389, 0.468, 18.978], [0.665, 8.619, 17.247], [9.374, 8.06, 24.565], [9.36, 0.234, 19.363], [9.53, 4.225, 20.822], [7.627, 4.105, 24.195], [4.393, 7.277, 18.586], [9.374, 5.254, 24.624], [1.306, 9.033, 15.023], [0.626, 4.104, 24.202], [10.485, 7.11, 18.629], [5.874, 2.815, 24.567], [2.31, 4.137, 20.472], [0.626, 0.321, 22.807], [0.627, 5.569, 22.808], [2.374, 2.814, 24.572], [9.377, 6.688, 23.095], [4.116, 8.099, 22.612], [9.389, 1.638, 20.994], [4.124, 5.573, 22.807], [2.195, 2.286, 17.276], [2.431, 9.853, 17.26], [1.047, 10.364, 13.98], [3.854, 8.359, 17.231], [8.711, 2.943, 16.516], [6.347, 10.292, 14.354], [3.058, 9.487, 20.057], [7.14, 2.37, 15.94], [2.185, 7.425, 17.094], [4.565, 7.88, 15.768], [7.685, 7.018, 17.908], [2.637, 0.386, 13.205], [6.817, 4.915, 13.958], [6.974, 9.146, 15.717], [9.943, 3.503, 13.783], [6.184, 3.726, 15.278], [8.45, 4.334, 13.48], [10.293, 9.65, 12.816], [6.176, 1.567, 17.125], [9.328, 9.307, 20.827], [7.568, 1.207, 14.657], [3.28, 3.765, 17.363], [4.833, 0.784, 14.537], [2.898, 4.681, 15.844], [7.772, 7.622, 16.25], [9.232, 6.803, 20.837], [2.302, 7.072, 20.957], [10.47, 3.934, 18.433]]}, "structure_after_r2SCAN": {"cell_angstrom": [10.5, 10.5, 30.0], "elements": "O O O O Si O O Si Si Si O O Si O O O O Si Si O O O O O Si Si O Si O O O O O Si Si Si O Si Si Si Si O O O O O O Si O O O O O O O O O O Si Si Si O O Si O O Si O O O Si O O O Hf O O Hf O O O Hf O O Hf O Hf Hf O O O O Hf Hf Hf O O O Hf Hf O O O O O O O Hf Hf Hf Hf O O Hf Hf O O O O Hf O O Hf Hf O Hf O Hf O O O Hf O O O O O O Hf O O O O O Mo Mo O Ga O Mo O O O O Ga O Ga O O O O O O Ga O O Mo O O O", "tags": "01001011111001110110111010011010100000000111001001101010000100000110111021211212122221222112111221122222221111111222111112112112121212122222121111111111111111111111111111", "positions_angstrom": [[6.782, 2.084, 7.611], [9.778, 8.235, 10.63], [2.41, 1.189, 8.408], [6.141, 0.869, 5.371], [1.552, 6.103, 12.194], [6.708, 7.78, 6.64], [5.565, 7.444, 12.352], [10.39, 2.027, 11.031], [10.239, 5.018, 9.903], [6.893, 8.315, 12.073], [2.945, 2.876, 14.072], [4.824, 8.987, 5.492], [7.979, 6.825, 7.058], [4.667, 2.162, 12.204], [4.733, 5.947, 10.199], [0.995, 5.644, 10.742], [10.348, 5.186, 8.293], [2.35, 0.462, 9.828], [8.568, 7.378, 9.952], [9.706, 1.882, 8.014], [1.298, 1.302, 10.709], [6.554, 9.792, 12.551], [8.875, 5.818, 10.331], [5.014, 4.557, 7.808], [4.69, 2.002, 10.581], [10.426, 5.354, 6.678], [1.465, 5.712, 6.226], [2.034, 4.103, 14.6], [2.062, 9.397, 9.502], [2.702, 5.34, 8.504], [10.176, 3.476, 10.354], [10.083, 3.88, 6.121], [10.361, 2.149, 12.641], [9.359, 0.531, 8.848], [7.016, 2.098, 5.998], [4.957, 0.007, 6.1], [5.346, 5.989, 5.55], [6.513, 0.741, 8.468], [1.21, 9.049, 8.132], [5.143, 7.518, 6.159], [9.977, 2.309, 6.467], [7.188, 8.01, 10.502], [8.352, 7.87, 12.788], [1.428, 4.876, 13.264], [9.336, 6.486, 6.182], [7.905, 10.429, 8.487], [3.775, 0.66, 10.474], [2.366, 6.455, 7.377], [0.948, 1.643, 6.132], [0.319, 1.231, 14.986], [6.053, 1.413, 9.892], [7.331, 5.355, 7.247], [7.184, 6.346, 14.964], [8.602, 1.874, 5.658], [4.123, 3.401, 9.909], [1.222, 7.476, 7.922], [6.362, 3.542, 5.598], [3.753, 7.246, 7.023], [2.174, 0.802, 6.812], [4.7, 6.174, 11.837], [5.979, 4.816, 6.528], [10.334, 9.829, 8.407], [5.356, 10.391, 7.697], [4.13, 4.898, 9.125], [1.809, 9.721, 6.784], [3.119, 6.477, 12.15], [3.792, 1.638, 13.472], [3.577, 0.885, 5.992], [9.315, 0.989, 10.395], [5.386, 4.955, 12.625], [9.854, 8.259, 12.252], [8.545, 7.534, 8.378], [7.478, 5.7, 22.578], [7.412, 4.56, 18.982], [2.226, 6.819, 22.875], [2.222, 1.753, 20.708], [0.53, 3.674, 15.164], [9.228, 1.567, 22.876], [4.055, 1.532, 18.878], [7.476, 8.226, 22.386], [9.888, 0.333, 17.134], [3.976, 4.235, 23.975], [3.968, 2.978, 22.392], [5.727, 8.191, 24.338], [2.226, 1.57, 22.876], [0.602, 9.623, 19.014], [5.728, 6.817, 22.87], [3.976, 9.484, 23.973], [2.229, 5.385, 24.405], [4.305, 4.161, 18.581], [9.406, 8.001, 15.849], [0.473, 8.225, 22.389], [7.355, 8.384, 20.276], [0.092, 2.361, 16.968], [0.313, 8.072, 20.253], [5.73, 5.383, 24.398], [0.475, 2.976, 22.394], [7.667, 1.666, 18.87], [4.022, 8.042, 20.27], [5.728, 1.568, 22.875], [9.227, 2.94, 24.346], [2.224, 8.192, 24.344], [5.727, 0.132, 24.401], [2.228, 0.134, 24.402], [3.976, 0.453, 22.583], [7.476, 2.975, 22.391], [5.785, 2.145, 20.65], [9.108, 5.512, 18.953], [7.648, 3.085, 20.279], [0.54, 3.209, 20.288], [3.828, 3.074, 20.207], [4.867, 9.872, 17.538], [0.57, 7.296, 12.725], [0.476, 9.481, 23.974], [7.477, 9.48, 23.972], [9.228, 0.13, 24.403], [7.578, 9.656, 18.66], [5.676, 9.582, 20.324], [5.83, 7.044, 20.747], [5.876, 0.52, 18.885], [0.428, 1.678, 18.902], [7.478, 0.451, 22.584], [2.282, 0.611, 18.795], [0.496, 8.82, 17.076], [9.226, 8.189, 24.341], [9.228, 0.324, 19.176], [9.385, 4.347, 20.594], [7.478, 4.234, 23.971], [4.274, 7.423, 18.323], [9.226, 5.383, 24.4], [1.141, 9.244, 14.872], [0.478, 4.232, 23.978], [10.306, 7.275, 18.411], [5.726, 2.943, 24.343], [2.162, 4.243, 20.198], [0.478, 0.449, 22.583], [0.479, 5.698, 22.585], [2.226, 2.942, 24.348], [9.229, 6.816, 22.872], [3.968, 8.228, 22.389], [9.259, 1.755, 20.776], [3.976, 5.702, 22.584], [2.096, 2.478, 17.148], [2.292, 10.048, 17.054], [0.91, 10.593, 13.854], [3.692, 8.542, 17.006], [8.676, 2.969, 16.187], [6.202, 10.315, 14.232], [3.037, 9.63, 19.796], [7.064, 2.384, 15.71], [2.029, 7.626, 16.912], [4.334, 8.124, 15.488], [7.599, 7.069, 17.717], [2.543, 0.55, 13.14], [6.762, 4.922, 13.795], [6.829, 9.142, 15.55], [9.847, 3.5, 13.764], [6.084, 3.731, 15.066], [8.379, 4.301, 13.29], [10.202, 9.805, 12.679], [6.121, 1.61, 16.914], [9.178, 9.413, 20.627], [7.472, 1.195, 14.45], [3.196, 3.94, 17.255], [4.735, 0.849, 14.493], [2.843, 4.874, 15.741], [7.689, 7.653, 16.057], [9.072, 6.906, 20.619], [2.157, 7.214, 20.719], [10.303, 4.048, 18.196]]}, "run_times": ["melt and quench of 2 cells with the learned potential PET-MAD, 64 runs (170 atoms): 2,516 to 6,238 s each on 4 vCPUs (AMD EPYC, Intel Xeon).", "r²SCAN relaxation, 128 runs (170 atoms): 104 to 777 s each on 16 vCPUs (AMD EPYC, Intel Xeon).", "HSE06 single point, 4 runs (170 atoms): 717 to 987 s each on 16 vCPUs (AMD EPYC, Intel Xeon)."]}